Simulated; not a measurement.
{"film": "WSi2", "face": "tetragonal WSi₂(112)", "precursor": "WCl6", "co_reactants": ["SiHCl3", "H2"], "about": "A calculated cycle of thermal atomic layer deposition (ALD), in growth on one face of the film itself, so it says nothing of nucleation on another material. Its values are calculated, and use a measurement only where they say so. The precursor and the process may never have been tried, and volatility wasn't calculated. * marks an adsorbed species, (g) a gas and (s) a solid. Formulas show which atoms are joined, and no multiple bonds.", "caveat": "In rev-vdW-DF2's tests of this slab with Cl, CO and an adatom, a finer k-mesh than the energies' moved an energy of adsorption by up to 0.005 eV (0.3%), a wider cell (where the site was the same) by 0.04 eV (2.4%), and more held layers by 0.09 eV (5.5%), where the percentages are of those energies' mean size. Its outer atoms shift off their symmetric places, in patterns that lie within 0.02 eV a cell of one another. The film is taken to be this form of the crystal, though it may grow in another, or be amorphous.", "series": ["Thermal ALD on tetragonal WSi₂(112) with SiHCl3 and then H2, in which the metal's precursor changes", "Thermal ALD on tetragonal WSi₂(112) from WCl6, in which the co-reactant changes", "Thermal ALD from WCl6 and SiHCl3 and then H2, in which the film or its face changes"], "conditions": "WCl6 at 10 Pa for 2 s, then SiHCl3 at 100 Pa for 10 s, then H2 at 100 Pa for 10 s, each followed by 5 s in vacuum.", "method": {"slab": "The slab was cut from the crystal at rev-vdW-DF2's lattice (a = 3.226, c = 7.858 Å), and is 8.4 Å thick, with its lowest 57% of atoms held and Si outermost. In rev-vdW-DF2 it had the lowest surface energy of 19 endings of 9 low-index faces that aren't polar, each in its smallest cell, at chemical potentials midway between those of the film's equilibria with its two neighbouring solids.", "dft": "Plane-wave PAW DFT in our DFT code. Each adsorbed fragment and each step was calculated alone on a slab about 11 to 14 Å wide. Learned potentials proposed poses and paths, and rev-vdW-DF2 gave the structures and the adsorbates' harmonic vibrations. r²SCAN+rVV10, optB88-vdW and RPBE are single points on those. optB88-vdW is close kin to rev-vdW-DF2, so their agreement shows little. RPBE has no dispersion, and can leave a molecule unbound on those structures, which acts as a false barrier to its landing, so its kinetics means little for bulky precursors.", "network": "The steps were listed by rule: the loss of each ligand, the scissions of small fragments, chosen transfers of H and of ligands, and the ways to volatile products. A step outside that list may be faster. A metal complex or silane that any of our cycles doses is taken only in the pose in which it lands, even where a step makes it on the face. Some have a form that is lower by 0.2 to about 2 eV, so such a step can be far too slow.", "rates": "Harmonic transition-state theory, on the adsorbates' own modes less a saddle's lowest, with those under 50 cm⁻¹ raised to that, and ideal gases with their full entropy. There's no tunnelling, and equivalent paths count once. Diffusion and a molecule's landing in its adsorbed state are assumed to have no barrier. An atom joins or leaves a solid, with no barrier, as a bare adatom. On a flat face a lone one usually lies well above the solid, so the last ligand may leave more easily at a real step or island. A metal atom can also do so with one of the face's O, as at a kink, and in a further run with one halogen. Either can give etching, which may or may not be real. Where DFT's layers of a compound film's own elements, or of Al or Zn, gather into islands, atoms also pass straight between those and the solids, which can speed etching as well as growth, though a step's values are a lone adatom's. Other atoms first have to leave theirs.", "simulation": "Our own mean-field rate equations, with 15 sites a nm² and nothing fitted to measurements, ran from the clean face for up to 100 cycles. Residues can go on building up for thousands, so even a growth that isn't marked as still changing may later fall, or stop. By-products never return, one with a metal, Si or B but no C or H leaves no faster than its vapour pressure in that functional allows (where it isn't also a reactant, and the calculated solids and 100 Pa of O2 can make it up; RPBE's is often many powers of ten above the others', and can give false etching), and the face keeps its structure. In a cycle, residues stay on top and block the face, and a solid that their chemical potentials favour is only noted. The precursor was also run by itself, on the steps that all its cycles on this face share, and once more with its metal's carbides, nitrides, oxides and phosphides free to grow and one atomic layer of the film within reach. Any carbon of its own can also become graphite, with no barrier, in a third such run, and in no other. In those three its own O, and its N except on a nitride, are crowded as its other fragments are. No other solid has a surface of its own, so the model can miss the growth of an oxide that ends a real window. The cycles ended sooner only where they repeated exactly, or were very slow to integrate. Any others are marked as still changing if their deposit varied by over 5% plus 0.005 atoms a nm² in the last 30, unless they swing. A swing's mean can depend on the time steps. The metal and each calculated compound of the film's two elements can grow, with no barrier to nucleation or to mixing, though a bare metal atom reaches a compound only through its pure solid, and one atomic layer of the earlier film can react in each cycle, or in the whole of a reactant's run by itself. Many windows rest on that depth. Si or B that nothing takes up stays adsorbed, so its dose limits itself by assumption. Bare foreign adatoms that are under 1e-20 a site name no solid, unless the face also holds islands of them, or bare carbon chains.", "crowding": "A fragment's binding weakens as in DFT's layers of it, or of one with the same two or more atoms other than H, and steeply beyond the densest, which a small cell can make too sharp for a large ligand. Any other, and NH3, is raised by the layer's spreading pressure times its van der Waals footprint, and if it's volatile by at most its binding. Any attraction in DFT's layers is left out, unless single atoms gather into islands. A gas with a calculated vapour pressure counts as volatile above 1e-4 Pa, a sharp switch that can itself start or stop the growth. Only this cycle's own layers lend their curves, so another cycle on this face may crowd the same fragment differently. A molecule that may lie on top of the layer takes almost no room, so one that evaporates slowly can pile up past a layer. A metal complex's saddle is raised as its reactants are, and any other by the mean of its two sides. There are no hydrogen bonds between unlike species, so NH3 and H2O are hindered too much. In 5678 of our rev-vdW-DF2 calculations of a fragment or a saddle in a layer of another, made after this rule was chosen, the mean rise was 0.52 eV, and 0.80 eV by this rule, whose mean error was 0.50 eV (77% of the rises' mean size). 40% of those layers were of O, CO, Cl or F, and 75% on pure metals. A full layer can jam, since a step's products need their whole size in it, which can give a false lack of growth. Growth can be very sensitive to those sizes: making one residue 7% smaller cut one cycle's a hundredfold, and giving fragments that differ only in H their own sizes, in place of one, moved some onsets by over 200 K, in several functionals alike. The model also assumes that H crowds only H, that bare metal atoms crowd only each other, that a co-reactant's own O, N, halogen, Si, B, Al or Zn species crowd only each other (but for O beside a halide or oxide precursor), and that all the rest crowd each other. In DFT's layers those groups do crowd each other. The assumption stands in for a real layer's defects and for reactions on top of it, so the groups' amounts can add up to more than a real face holds. One further run has a single group."}, "checks_against_measurements": ["This model missed our pass mark against published processes (70% of each outcome right, and temperatures within 50 K, better than guessing their median and 75% in order). So did an earlier version, whose cases guided its changes. It ran at its own doses, on flat faces, and is fitted to no case, but wasn't built blind to any. Growth counted, self-limited or not, at any temperature that the paper tried, unless one foreign solid stayed favoured. The figures are rev-vdW-DF2's. Its new cases are too few for a pass. Of 6 processes that grew the metal, it grew it in 3, but all of those are just old cases with one more dose. In 6 that grew an oxide or a nitride, it grew no metal, but nothing else either. For 7 precursors, its temperatures of decomposition were a mean 219 K from the published ones (42% of the absolute temperature; +162 K with its sign), or 120 K (23%; +40 K) if their carbon can become graphite, against 85 K for guessing their median. Many of the published ones are only upper bounds, and one is disputed. On the old cases, which are no test of the changes, it grew the metal in 19 of the 24 that did (RPBE in 4, and rev-vdW-DF2 in 2 if every adsorbate crowds every other), and wrongly in 3 of the 11 that didn't. It was off by 78 K (16%; +58 K) in 18 lowest reported temperatures of growth, against 47 K for guessing, and by 267 K (50%; +255 K) in 8 of decomposition, or 126 K (24%; +37 K) with graphite, against 86 K. Temperatures outside 50 to 650 °C count as those ends, and without graphite 9 of the 15 precursors didn't decompose below 650 °C. Most of the processes that grew the metal burn the ligands of Ru, Rh or Ir, and none confirms the model's growth from a chloride, or of a silicide or an aluminide.", "Against the tabulated enthalpies of 26 whole reactions of 12 precursors (halides, carbonyls and RuO₄), for each molecule of precursor, the mean absolute error was 1.57 eV (47% of the mean size) in rev-vdW-DF2, 1.59 (47%) in r²SCAN+rVV10, 1.94 (57%) in optB88-vdW and 1.76 (52%) in RPBE. Every one was too far uphill in every method, so the methods' spread doesn't show this error. VASP repeated three of them in all but RPBE, and was a further 0.05 to 0.36 eV uphill (2% to 13% of the error). In rev-vdW-DF2, 93 differences between them of over 0.3 eV (5.1 on average) were 15% off, and 95% had the right sign. So rev-vdW-DF2 missed our pass mark (0.5 eV and 15%). For 3 that burn two precursors' ligands, the mean absolute error was 5.53 eV (8.9% of the mean size) in rev-vdW-DF2, 4.46 (7.1%) in r²SCAN+rVV10, 5.67 (9.1%) in optB88-vdW and 4.88 (7.8%) in RPBE. So rev-vdW-DF2 missed our pass mark (the same).", "Against 15 barriers of small molecules on Ru, Rh, Ir and NiAl, derived from measurements (three are those of functionals that match molecular beams, one of them RPBE), the mean absolute error was 0.41 eV (46% of the mean size) in rev-vdW-DF2, 0.50 (55%) in r²SCAN+rVV10, 0.35 (39%) in optB88-vdW and 0.16 (18%) in RPBE. On average rev-vdW-DF2 put the 7 from the gas 0.56 eV (77%) too low, the 5 splittings on the surface 0.29 eV (31%) too low and the 3 recombinations 0.28 eV (22%) too high. In rev-vdW-DF2, 29 differences between them of over 0.2 eV (0.87 on average) were 58% off, and 86% had the right sign. So rev-vdW-DF2 missed our pass mark (0.2 eV and 25%, with differences under 50% off and 85% right in sign). RPBE met it. Trends between faces are barely tested. No measured case had a halogen, a precursor or a large ligand, or was on Mo or a silicide.", "Against 9 binding energies of H, O and small molecules on Ru, Rh and Ir, derived from measurements, the mean absolute error was 0.33 eV (29% of the mean size) in rev-vdW-DF2, 0.49 (43%) in r²SCAN+rVV10, 0.33 (29%) in optB88-vdW and 0.29 (25%) in RPBE. In rev-vdW-DF2, all of them were too strong. RPBE's error is mostly that of NH₃ and two alkanes, which it binds too weakly or not at all. In rev-vdW-DF2, 7 differences between them of over 0.2 eV (0.61 on average) were 25% off, and 100% had the right sign. So rev-vdW-DF2 missed our pass mark (0.2 eV and 25%, with differences under 50% off and 85% right in sign). Trends between faces are barely tested. No measured case had a halogen, a precursor or a large ligand, or was on Mo or a compound."], "this_network": {"fragments": 27, "steps": {"with a saddle": 31, "with no saddle on their lowest proposed path": 2, "with an estimated top": 2, "dropped, since a fragment of theirs falls apart by itself": 1}, "layers": 7}, "how_steps_are_given": "Each functional's list is the reaction energy and the barrier (electronic, in eV), and log10 of the rate constant per second at 200, 300 and 400 °C. All are for the bare face, and count from reactants that lie apart, so crowding changes them. A rate is the constant times each reactant's coverage, and a landing's is for one site at its dose's pressure. The bonds and the prefactor are rev-vdW-DF2's, and the prefactor goes with the electronic barrier at 300 °C. The lists of fastest steps rank only scissions, chosen transfers and desorption, and not additions or most other reverse steps, which may be faster.", "cycle": {"simulation": "rev-vdW-DF2's at 400 °C", "outcome": "etching", "route": "A closed route for one unit of film, which doesn't run at any useful rate. It's pieced together from the commonest steps in any of that simulation's cycles, with a preference for taking up a co-reactant and for ordinary by-products. On balance this route takes up no H2.", "net": {"reaction": "WCl6(g) + 7 SiHCl3(g) → WSi2(s) + 5 SiCl4(g) + 7 HCl(g)", "electronic energy, and free energy at 200, 300 and 400 °C with each gas at 1 bar, in eV": {"rev-vdW-DF2": [1.07, -1.16, -1.59, -2.03], "r²SCAN+rVV10": [0.94, -1.29, -1.72, -2.16], "optB88-vdW": [1.94, -0.29, -0.72, -1.16], "RPBE": [1.06, -1.17, -1.6, -2.03]}, "agreement": "The functionals agree on the sign at 300 °C, where they differ by up to 1.00 eV, or 71% of its mean size.", "by_other_methods": {"about": "Enthalpy at 298 K, partly from measurement. The gases and the solid's free atoms are in each method, in Gaussians, with rev-vdW-DF2's vibrations. The atoms condense by their elements' measured enthalpies of sublimation (CRC Handbook, 2000), and a compound forms from its elements in rev-vdW-DF2. It has no spin–orbit coupling, whose lowering of a heavy atom would put deposition further downhill. No rate or simulation uses it. Against the tabulated enthalpies of 12 reductions of gaseous halides and oxides by H₂, the mean absolute error was 0.46 eV (20% of the mean size) in ωB97M-V, 0.55 (23%) in ωB97M(2) and 0.35 (15%) in CCSD(T). So ωB97M-V missed our pass mark (0.5 eV and 15%). On the 26 reactions by which the slabs' methods were checked, the mean absolute error was 0.72 eV (21% of the mean size) in ωB97M-V, 0.85 (25%) in ωB97M(2) and 0.32 (9.4%) in CCSD(T). On the 3 that burn ligands, the mean absolute error was 1.68 eV (2.7% of the mean size) in ωB97M-V, 1.68 (2.7%) in ωB97M(2) and 0.32 (2.1%) in CCSD(T) (on the 1 that gave a value). No scored case had Rh or Ir.", "enthalpy_at_25_°C_eV": {"CCSD(T)": -0.64, "ωB97M-V": -0.72, "ωB97M(2)": -0.04}}}, "doses": [{"dose": "WCl6", "sum": "WCl6(g) → W(s) + 6 Cl*", "steps": [{"step": "WCl6(g) → WCl6*", "rev-vdW-DF2": [-2.27, 0.0, 3.6, 3.6, 3.5], "r²SCAN+rVV10": [-2.83, 0.0, 3.6, 3.6, 3.5], "optB88-vdW": [-2.41, 0.0, 3.6, 3.6, 3.5], "RPBE": [-1.3, 0.0, 3.6, 3.6, 3.5]}, {"step": "WCl6* → WCl5* + Cl*", "rev-vdW-DF2": [-1.6, 0.03, 12.2, 12.3, 12.3], "r²SCAN+rVV10": [-1.64, 0.01, 12.4, 12.4, 12.4], "optB88-vdW": [-1.46, 0.02, 12.3, 12.4, 12.4], "RPBE": [-1.09, 0.0, 12.9, 12.9, 12.8], "bonds_at_the_saddle": "W–Cl 3.24 Å", "log10_prefactor": 12.5}, {"step": "WCl5* → WCl2* + 3 Cl*", "note": "In DFT further bonds parted beyond its top. No minimum was found for WCl4*, whose pieces stand for it.", "rev-vdW-DF2": [-3.22, 0.1, 11.9, 12.1, 12.2], "r²SCAN+rVV10": [-3.45, 0.07, 12.1, 12.3, 12.4], "optB88-vdW": [-3.14, 0.08, 12.0, 12.2, 12.3], "RPBE": [-3.73, 0.0, 13.0, 13.1, 13.1], "bonds_at_the_saddle": "W–Cl 3.26 Å", "log10_prefactor": 12.9}, {"step": "WCl2* → WCl* + Cl*", "rev-vdW-DF2": [-0.38, 0.02, 12.2, 12.3, 12.3], "r²SCAN+rVV10": [-0.39, 0.02, 12.2, 12.3, 12.3], "optB88-vdW": [-0.41, 0.01, 12.4, 12.4, 12.4], "RPBE": [-0.55, 0.0, 12.8, 12.7, 12.7], "bonds_at_the_saddle": "W–Cl 2.98 Å", "log10_prefactor": 12.5}, {"step": "WCl* → W* + Cl*", "rev-vdW-DF2": [0.96, 1.38, -2.3, 0.3, 2.1], "r²SCAN+rVV10": [1.02, 1.53, -3.9, -1.0, 1.0], "optB88-vdW": [0.95, 1.37, -2.2, 0.3, 2.1], "RPBE": [0.99, 1.49, -3.5, -0.7, 1.2], "bonds_at_the_saddle": "W–Cl 3.04 Å", "log10_prefactor": 12.4}, {"step": "W* → W(s)", "reaction_energy_eV": {"rev-vdW-DF2": -1.45, "r²SCAN+rVV10": -1.53, "optB88-vdW": -1.44, "RPBE": -1.31}}]}, {"dose": "SiHCl3", "sum": "W(s) + 7 SiHCl3(g) + 6 Cl* → WSi2(s) + 5 SiCl4(g) + 7 HCl(g)", "steps": [{"step": "SiHCl3(g) → SiHCl3*", "times": "7", "rev-vdW-DF2": [-0.4, 0.0, 4.8, 4.8, 4.8], "r²SCAN+rVV10": [-0.41, 0.0, 4.8, 4.8, 4.8], "optB88-vdW": [-0.5, 0.0, 4.8, 4.8, 4.8], "RPBE": [0.22, 0.22, -1.1, -0.4, 0.1]}, {"step": "SiHCl3* → SiCl3* + H*", "times": "7", "rev-vdW-DF2": [-1.3, 0.46, 7.7, 8.4, 8.9], "r²SCAN+rVV10": [-1.46, 0.52, 7.0, 7.8, 8.5], "optB88-vdW": [-1.28, 0.51, 7.1, 7.9, 8.5], "RPBE": [-1.26, 0.64, 5.7, 6.8, 7.6], "bonds_at_the_saddle": "Si–H 1.60 Å", "log10_prefactor": 12.4}, {"step": "SiCl3* → SiCl2* + Cl*", "times": "2", "rev-vdW-DF2": [-0.4, 0.23, 10.1, 10.4, 10.7], "r²SCAN+rVV10": [-0.46, 0.26, 9.7, 10.2, 10.5], "optB88-vdW": [-0.33, 0.35, 8.8, 9.4, 9.8], "RPBE": [-0.19, 0.62, 5.8, 7.0, 7.8], "bonds_at_the_saddle": "Si–Cl 2.60 Å", "log10_prefactor": 12.4}, {"step": "SiCl2* → SiCl* + Cl*", "times": "2", "rev-vdW-DF2": [-0.26, 0.29, 9.4, 10.0, 10.4], "r²SCAN+rVV10": [-0.29, 0.36, 8.8, 9.4, 9.9], "optB88-vdW": [-0.25, 0.33, 9.1, 9.7, 10.1], "RPBE": [-0.37, 0.32, 9.1, 9.7, 10.1], "bonds_at_the_saddle": "Cl–Si 2.30 Å", "log10_prefactor": 12.6}, {"step": "SiCl* → Cl* + Si*", "times": "2", "rev-vdW-DF2": [-0.58, 0.32, 9.2, 9.8, 10.2], "r²SCAN+rVV10": [-0.56, 0.39, 8.5, 9.2, 9.7], "optB88-vdW": [-0.51, 0.35, 9.0, 9.6, 10.0], "RPBE": [-0.59, 0.38, 8.6, 9.3, 9.8], "bonds_at_the_saddle": "Si–Cl 2.27 Å", "log10_prefactor": 12.6}, {"step": "SiCl3* + Cl* → SiCl4*", "times": "5", "rev-vdW-DF2": [1.52, 1.95, -8.5, -4.9, -2.3], "r²SCAN+rVV10": [1.64, 2.19, -11.0, -6.9, -4.1], "optB88-vdW": [1.52, 1.95, -8.5, -4.9, -2.3], "RPBE": [1.43, 2.19, -10.9, -6.9, -4.0], "bonds_at_the_saddle": "Cl–Si 2.20 Å", "log10_prefactor": 12.3}, {"step": "SiCl4* → SiCl4(g)", "times": "5", "rev-vdW-DF2": [0.41, 0.41, 11.9, 12.5, 12.9], "r²SCAN+rVV10": [0.43, 0.43, 11.8, 12.4, 12.7], "optB88-vdW": [0.52, 0.52, 10.8, 11.6, 12.1], "RPBE": [-0.23, 0.0, 13.0, 13.1, 13.1], "log10_prefactor": 16.1}, {"step": "Cl* + H* → HCl*", "times": "7", "rev-vdW-DF2": [1.84, 2.05, -8.0, -4.3, -1.7], "r²SCAN+rVV10": [2.06, 2.28, -10.4, -6.3, -3.4], "optB88-vdW": [1.88, 2.12, -8.8, -5.0, -2.3], "RPBE": [1.83, 2.1, -8.6, -4.8, -2.1], "bonds_at_the_saddle": "Cl–H 1.46 Å", "log10_prefactor": 13.7}, {"step": "HCl* → HCl(g)", "times": "7", "rev-vdW-DF2": [0.27, 0.27, 11.5, 11.9, 12.1], "r²SCAN+rVV10": [0.29, 0.29, 11.3, 11.7, 12.0], "optB88-vdW": [0.3, 0.3, 11.2, 11.6, 11.9], "RPBE": [-0.02, 0.0, 13.0, 13.1, 13.1], "log10_prefactor": 14.2}, {"step": "1/2 W(s) + Si* → 1/2 WSi2(s)", "times": "2", "reaction_energy_eV": {"rev-vdW-DF2": -0.52, "r²SCAN+rVV10": -0.62, "optB88-vdW": -0.48, "RPBE": -0.51}}]}]}, "competing_reactions": {"fastest_steps_of_each_reactant_and_ligand": {"WCl6*": [{"step": "WCl6* → WCl5* + Cl*", "values": "as above"}, {"step": "WCl6* + Si* → WCl5* + SiCl*", "rev-vdW-DF2": [-1.02, 0.76, 4.7, 6.1, 7.1], "r²SCAN+rVV10": [-1.08, 0.78, 4.5, 6.0, 7.0], "optB88-vdW": [-0.95, 0.7, 5.4, 6.7, 7.6], "RPBE": [-0.5, 0.72, 5.1, 6.5, 7.4], "bonds_at_the_saddle": "W–Cl 4.19 Å, Cl–Si 2.25 Å", "log10_prefactor": 12.8}, {"step": "WCl6* + H* → WCl5* + HCl*", "note": "Its top isn't a converged saddle, but is held where a learned potential's was.", "rev-vdW-DF2": [0.24, -0.3, 1.9, 3.5], "r²SCAN+rVV10": [0.42, 1.33, -1.2, 1.2, 2.9], "optB88-vdW": [0.42, 1.29, -0.8, 1.5, 3.2], "RPBE": [0.74, 1.22, -0.1, 2.2, 3.7], "log10_prefactor": 12.9}, {"step": "WCl6* → WCl6(g)", "rev-vdW-DF2": [2.27, 2.27, -7.6, -3.6, -0.8], "r²SCAN+rVV10": [2.83, 2.83, -13.6, -8.5, -5.0], "optB88-vdW": [2.41, 2.41, -9.2, -4.9, -1.9], "RPBE": [1.3, 1.3, 2.7, 4.9, 6.4], "log10_prefactor": 16.3}], "SiHCl3*": [{"step": "SiHCl3* → SiHCl3(g)", "rev-vdW-DF2": [0.4, 0.4, 12.3, 12.8, 13.1], "r²SCAN+rVV10": [0.41, 0.41, 12.1, 12.7, 13.1], "optB88-vdW": [0.5, 0.5, 11.2, 11.9, 12.4], "RPBE": [-0.22, 0.0, 13.0, 13.1, 13.1], "log10_prefactor": 16.3}, {"step": "SiHCl3* → SiCl3* + H*", "values": "as above"}, {"step": "SiHCl3* → SiHCl2* + Cl*", "rev-vdW-DF2": [-1.37, 0.53, 6.5, 7.4, 8.1], "r²SCAN+rVV10": [-1.5, 0.63, 5.4, 6.6, 7.4], "optB88-vdW": [-1.35, 0.56, 6.1, 7.1, 7.9], "RPBE": [-1.32, 0.67, 5.0, 6.2, 7.1], "bonds_at_the_saddle": "Si–Cl 2.20 Å", "log10_prefactor": 12.1}], "H2*": [{"step": "H2* → H2(g)", "rev-vdW-DF2": [0.06, 0.06, 11.3, 11.2, 11.2], "r²SCAN+rVV10": [0.06, 0.06, 11.4, 11.3, 11.2], "optB88-vdW": [0.08, 0.08, 11.1, 11.1, 11.1], "RPBE": [-0.02, 0.0, 12.2, 12.0, 11.8], "log10_prefactor": 11.8}, {"step": "H2* → 2 H*", "rev-vdW-DF2": [-1.08, 0.65, 3.4, 4.4, 5.1], "r²SCAN+rVV10": [-1.31, 0.6, 3.8, 4.8, 5.4], "optB88-vdW": [-1.08, 0.72, 2.7, 3.8, 4.6], "RPBE": [-1.06, 0.73, 2.5, 3.7, 4.5], "bonds_at_the_saddle": "H–H 0.95 Å", "log10_prefactor": 10.1}, {"step": "H2* + Cl* → HCl* + H*", "rev-vdW-DF2": [0.76, 1.19, -2.6, -0.6, 0.9], "r²SCAN+rVV10": [0.74, 1.19, -2.5, -0.5, 0.9], "optB88-vdW": [0.79, 1.27, -3.4, -1.2, 0.3], "RPBE": [0.77, 1.32, -4.0, -1.7, -0.1], "bonds_at_the_saddle": "H–H 1.01 Å, H–Cl 1.60 Å", "log10_prefactor": 9.9}]}, "the_precursor_alone": {"about": "One dose and purge of the precursor on the clean face at 400 °C, in rev-vdW-DF2's simulation.", "gases_given_off_less_taken_up_per_nm2": {"WCl6(g)": -40, "WCl5(g)": 37, "SiCl2(g)": 6.7, "Cl2(g)": 4.3, "SiCl4(g)": 3.3, "WCl4(g)": 2.8}, "left_on_each_nm2": {"Cl*": 8.0}, "doubt": "For its gases to leave at 400 °C, the model's crowding has to weaken their binding: Cl2's by at least 2.6 eV and WCl4's by at least 2.9 eV. On a real face they may stay, or react in another way.", "one_of_its_routes": "WCl6(g) → WCl5(g) + 1/2 Cl2(g)", "steps": [{"step": "WCl6(g) → WCl6*", "values": "as above"}, {"step": "WCl6* → WCl5* + Cl*", "values": "as above"}, {"step": "WCl5* → WCl5(g)", "rev-vdW-DF2": [2.9, 2.9, -11.9, -6.7, -3.0], "r²SCAN+rVV10": [3.2, 3.2, -15.0, -9.3, -5.3], "optB88-vdW": [2.88, 2.88, -11.7, -6.5, -2.9], "RPBE": [1.32, 1.32, 5.0, 7.2, 8.8], "log10_prefactor": 18.8}, {"step": "2 Cl* → Cl2(g)", "times": "1/2", "note": "No minimum was found for Cl2*, whose pieces stand for it.", "rev-vdW-DF2": [4.8, 4.8, -35.3, -26.5, -20.4], "r²SCAN+rVV10": [5.24, 5.24, -40.0, -30.4, -23.7], "optB88-vdW": [4.87, 4.87, -36.0, -27.1, -20.9], "RPBE": [4.39, 4.39, -30.9, -22.9, -17.3], "log10_prefactor": 15.7}]}, "by_thermodynamics": {"about": "Each reactant's most favourable overall reaction by itself or with the film, whatever its rate, among the calculated solids and this network's gases, by rev-vdW-DF2's free energy at 300 °C.", "WCl6": {"reaction": "3/4 WSi2(s) + WCl6(g) → 7/4 W(s) + 3/2 SiCl4(g)", "electronic energy, and free energy at 200, 300 and 400 °C with each gas at 1 bar, in eV": {"rev-vdW-DF2": [-2.45, -2.86, -2.95, -3.03], "r²SCAN+rVV10": [-2.82, -3.24, -3.32, -3.4], "optB88-vdW": [-2.51, -2.92, -3.01, -3.09], "RPBE": [-2.68, -3.1, -3.18, -3.26]}, "agreement": "The functionals agree on the sign at 300 °C, where they differ by up to 0.37 eV, or 12% of its mean size."}, "SiHCl3": {"reaction": "SiHCl3(g) → 1/4 Si(s) + 3/4 SiCl4(g) + 1/2 H2(g)", "electronic energy, and free energy at 200, 300 and 400 °C with each gas at 1 bar, in eV": {"rev-vdW-DF2": [-0.01, -0.08, -0.09, -0.1], "r²SCAN+rVV10": [0.0, -0.07, -0.08, -0.09], "optB88-vdW": [0.0, -0.06, -0.07, -0.09], "RPBE": [0.08, 0.01, 0.0, -0.01]}, "agreement": "The functionals disagree on the sign at 300 °C, where they differ by up to 0.09 eV."}, "H2": "none"}, "decomposition_in_the_gas": {"method": "Single points in Gaussian bases in our DFT code, on PBE0-D3(BJ) structures, for the single steps that a search with the learned potential OrbMol-v2 found likeliest. Saddles have transition-state theory's rates, and bonds that break without one a ceiling, from rejoining at every collision. The rates are for 10 Pa of the vapour in 100 Pa of N2, and are forward ones alone, so less is lost where the products rejoin. Surfaces, chains and routes of several steps aren't counted, and can be far faster. Against 5 measured rates of silanes' and aluminium alkyls' eliminations at high pressure, the rates were off by a mean factor of 18.1 in ωB97M-V, 19.8 in PBE0-D3(BJ) and 86.0 in r²SCAN-D4. As free-energy barriers, in ωB97M-V, 8 differences between them of over 0.2 eV (0.68 on average) were 29% off, and 100% had the right sign. So ωB97M-V missed our pass mark (tenfold, with differences under 50% off and 85% right in sign). No transition metal's rate was checked, nor the slowing at low pressure. These rates aren't in the simulation.", "WCl6": {"fastest_at_400_°C": "WCl6 → WCl5 + Cl", "log10 of a ceiling on the calculated channels' forward rate per second at 200, 300 and 400 °C": {"ωB97M-V": [-2.4, 0.5, 2.3], "PBE0-D3(BJ)": [-5.5, -1.7, 0.7], "r²SCAN-D4": [-8.5, -4.0, -1.0], "ωB97M(2)": [-4.7, -1.1, 1.1], "CCSD(T)": [-3.7, -0.4, 1.6]}}, "SiHCl3": {"fastest_at_400_°C": "SiHCl3 → SiCl2 + HCl", "log10 of the calculated channels' forward rate per second at 200, 300 and 400 °C": {"ωB97M-V": [-18.0, -12.5, -8.6], "PBE0-D3(BJ)": [-16.2, -11.0, -7.4], "r²SCAN-D4": [-15.6, -10.5, -7.0], "ωB97M(2)": [-18.8, -13.1, -9.2], "CCSD(T)": [-18.4, -12.8, -8.9]}}, "H2": {"fastest_at_400_°C": "H2 → 2 H", "log10 of a ceiling on the calculated channels' forward rate per second at 200, 300 and 400 °C": {"ωB97M-V": [-39.8, -31.6, -25.8], "PBE0-D3(BJ)": [-38.0, -30.1, -24.5], "r²SCAN-D4": [-39.4, -31.3, -25.6], "ωB97M(2)": [-39.8, -31.6, -25.8], "CCSD(T)": [-40.2, -31.9, -26.1]}}}}, "simulated_growth": {"about": "Simulated every 25 °C. Growth is the metal's atoms a nm² in the last cycle, and counts from 0.15. It's unlimited, as in chemical vapour deposition, if it's over 30 or if a dose of the precursor by itself still deposits over a quarter as much after 200 to 1,900 s of it, on the shared steps, which lack any traps or routes that this cycle's add. That deposit may then still be changing, by tenfold or more. What one reactant deposits otherwise is named at about that share, and etching is a net loss of the metal. Such rates assume an endless supply of gas. Self-limited growth needn't be saturated, since the cycle may clear the residues that stop a reactant by itself. A window is where growth is self-limited, the metal's share of the deposit is within 9 at.% of the film's, the precursor doesn't go on depositing with its residues, and no foreign solid is named. One is named only if it's favoured at the end of every dose (in unlimited growth, of the precursor's), among the elements and the incomplete set of compounds, nearly all binary, that were calculated. The face also has to hold over one atom a nm² of each of its foreign elements, even if only in whole ligands, so a solid may be favoured within a window too. Of several, the one that gains most for each of its atoms is named, though another may be more stable. All four functionals put every checked deposition from a halide, a carbonyl or RuO4 too far uphill, by about half of its enthalpy's mean size, so a lack of growth, or etching, may be false even where they agree.", "doubt": "Near or below the simulated amounts of Cl*, DFT's layers rebuild the face or react, so their saturation is unsure, and a real face may go on reacting.", "rev-vdW-DF2": {"outcomes": {"50 °C": "no growth of WSi2, with solid WCl4 favoured", "75 °C": "no growth of WSi2, with solid WCl3 favoured", "100 to 150 °C": "no growth of WSi2, with solid WCl4 favoured", "175 °C": "no growth of WSi2, with solid WCl2 favoured", "200 to 375 °C": "no growth of WSi2", "400 to 475 °C": "etching", "500 to 650 °C": "etching; a dose converts or removes nearly all of the main solid within reach, so the amounts may depend on that assumed depth"}, "°C": [100, 150, 200, 250, 300, 350, 400], "W in a cycle": [0, 0, 0, 0, -0.0071, -0.01, -0.23], "Si in a cycle": [0, 0, 0, 0, -0.014, -0.02, -0.45], "W from the precursor alone": [0, 0, 0, 0, 0, -0.0059, -0.21], "where_the_film_loses_almost_only_Si,_which_can't_last": "50 to 75 °C", "at_375_°C_where_the_cycles_give_no_growth": {"left_on_each_nm2": {"Cl*": 4.7, "H*": 0.46}}}, "r²SCAN+rVV10": {"outcomes": {"50 °C": "no growth of WSi2, with solid WCl3 favoured", "75 °C": "no growth of WSi2, with solid WCl4 favoured", "100 °C": "no growth of WSi2, with solid WCl2 favoured", "125 °C": "no growth of WSi2, with solid WCl4 favoured", "150 to 175 °C": "no growth of WSi2, with solid WCl3 favoured", "200 °C": "no growth of WSi2, with solid WCl2 favoured", "225 to 425 °C": "no growth of WSi2", "450 to 550 °C": "etching", "575 to 650 °C": "etching; a dose converts or removes nearly all of the main solid within reach, so the amounts may depend on that assumed depth"}, "°C": [100, 150, 200, 250, 300, 350, 400], "W in a cycle": [0, 0, 0, 0, 0, -0.054, -0.05], "Si in a cycle": [-0.13, 0, 0, 0, 0, -0.11, -0.099], "W from the precursor alone": [0, 0, 0, 0, 0, 0, -0.024], "still_changing_in_the_last_cycle": "125 °C", "where_the_film_loses_almost_only_Si,_which_can't_last": "75 to 100 °C", "at_400_°C_where_the_cycles_give_no_growth": {"left_on_each_nm2": {"Cl*": 4.9, "SiCl3*": 1.4, "H*": 1.0, "SiCl2*": 0.088}}}, "optB88-vdW": {"outcomes": {"50 °C": "no growth of WSi2", "75 to 175 °C": "no growth of WSi2, with solid WCl4 favoured", "200 °C": "no growth of WSi2, with solid WCl2 favoured", "225 to 400 °C": "no growth of WSi2", "425 to 500 °C": "etching", "525 to 650 °C": "etching; a dose converts or removes nearly all of the main solid within reach, so the amounts may depend on that assumed depth"}, "°C": [100, 150, 200, 250, 300, 350, 400], "W in a cycle": [0, 0, 0, 0, 0, -0.0065, -0.083], "Si in a cycle": [0, 0, 0, 0, -0.0089, -0.013, -0.17], "W from the precursor alone": [0, 0, 0, 0, 0, 0, -0.07], "still_changing_in_the_last_cycle": "75 °C", "at_400_°C_where_the_cycles_give_no_growth": {"left_on_each_nm2": {"Cl*": 4.7, "H*": 0.49}}}, "RPBE": {"outcomes": {"50 to 125 °C": "no growth of WSi2", "150 °C": "no growth of WSi2, with solid WCl2 favoured", "175 to 300 °C": "no growth of WSi2", "325 to 400 °C": "etching", "425 to 650 °C": "etching; a dose converts or removes nearly all of the main solid within reach, so the amounts may depend on that assumed depth"}, "°C": [100, 150, 200, 250, 300, 350, 400], "W in a cycle": [0, 0, 0, -0.0088, -0.13, -0.37, -2.1], "Si in a cycle": [-0.021, 0, 0, -0.018, -0.26, -0.73, -4.3], "W from the precursor alone": [0, 0, 0, 0, -0.045, "etches all within reach", "etches all within reach"], "where_the_film_loses_almost_only_Si,_which_can't_last": "100 to 125 °C", "at_300_°C_where_the_cycles_give_no_growth": {"left_on_each_nm2": {"Cl*": 4.8, "H*": 0.81}}}, "rev-vdW-DF2, if every adsorbate crowds every other": {"50 to 150 °C": "no growth of WSi2, with solid WCl4 favoured", "175 to 325 °C": "no growth of WSi2, with solid WCl3 favoured", "350 °C": "no growth of WSi2", "375 to 475 °C": "etching", "500 to 650 °C": "etching; a dose converts or removes nearly all of the main solid within reach, so the amounts may depend on that assumed depth"}, "rev-vdW-DF2, if a metal atom can join or leave the film with one halogen, as at a kink": {"50 °C": "no growth of WSi2", "75 to 100 °C": "etching", "125 to 650 °C": "etching; a dose converts or removes nearly all of the main solid within reach, so the amounts may depend on that assumed depth"}}, "one_simulated_cycle": {"about": "Cycle 36 of rev-vdW-DF2's simulation at 400 °C, on each nm². Only the largest amounts are given.", "doses": [{"dose": "WCl6", "gases_given_off_less_taken_up": {"WCl6(g)": -15, "WCl5(g)": 14, "Cl2(g)": 4.4, "WCl4(g)": 0.72, "SiCl4(g)": 0.46, "HCl(g)": 0.2}, "left_after_its_purge": {"Cl*": 8.0}, "change_in_solids": {"WSi2(s)": -0.23}}, {"dose": "SiHCl3", "gases_given_off_less_taken_up": {"SiHCl3(g)": -39, "SiCl2(g)": 23, "SiCl4(g)": 16, "H2(g)": 15, "HCl(g)": 9.5}, "left_after_its_purge": {"Cl*": 4.9, "H*": 0.13}, "change_in_solids": {}}, {"dose": "H2", "gases_given_off_less_taken_up": {"HCl(g)": 0.51, "H2(g)": -0.29}, "left_after_its_purge": {"Cl*": 4.3, "H*": 0.2}, "change_in_solids": {}}]}, "simulated_window_up_to_400_°C": {"rev-vdW-DF2": "none", "r²SCAN+rVV10": "none", "optB88-vdW": "none", "RPBE": "none", "agreement": "No functional has one.", "rev-vdW-DF2, if every adsorbate crowds every other": "none", "rev-vdW-DF2, if a metal atom can join or leave the film with one halogen, as at a kink": "none"}}